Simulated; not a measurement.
{"formula": "Ni2CuAgN", "space_group": "P4/mmm", "property": "orbital make-up of the electronic states", "method": {"name": "r²SCAN, with Löwdin's projections of the states", "program": "our DFT code", "known_error": "In our tests on 61 crystals, our DFT code and VASP agreed within 0.05 eV on a centre and 1 point on a share nine times in ten, but another choice of orbitals often changes a share by 10 to 60% of itself, and typically moves a centre by 0.1 eV, or by 0.3 for an early metal's d and 0.7 for a metal's p."}, "notes": ["Our DFT code projects the states on free atoms' orbitals, made orthogonal by Löwdin's method, and our own script averages over energy, so counts and shares are approximate.", "A shell's centre is the mean energy of the middle 80% of its filled states, over all its element's atoms, and its marks are the means around their 10% and 90% points. Its count includes its share of the bonds, so a formally empty shell has one too.", "What a shell has below the lowest energy that is counted, as in the 2s bands of N, O and F, is left out, so its count can be short.", "Energies are from the Fermi level, and states are counted down to −12 eV. A shell may have gaps between its marks, so its centre is a mean and needn't be a level. Weight in a distant band can pull a mark far out, and the centre too.", "Densities of states are of both spins, and are converged to about 5%, except beside narrow peaks and in dips. Those at the Fermi level are averaged over about 0.1 eV, so beside a steep edge they take in its tail.", "The rest of the states lies in shells that aren't named, such as most elements' outer s, or in no orbital, as between the atoms. Most metals' empty p shells aren't projected on, so their neighbours' counts and shares take in part of that weight."], "caution": "The crystal's structure or ground state is in some doubt; see the notes after the results.", "values": {"filled_shells": {"Ni 3d": {"electrons_per_atom": 8.8, "centre_eV": -1.7, "lower_mark_eV": -4.4, "upper_mark_eV": -0.6}, "Cu 3d": {"electrons_per_atom": 9.6, "centre_eV": -3.18, "lower_mark_eV": -5.3, "upper_mark_eV": -1.9}, "Ag 4d": {"electrons_per_atom": 9.9, "centre_eV": -4.98, "lower_mark_eV": -5.8, "upper_mark_eV": -3.0}, "N 2p": {"electrons_per_atom": 4.4, "centre_eV": -6.33, "lower_mark_eV": -8.0, "upper_mark_eV": -2.1}}, "states_at_the_fermi_level_per_eV_per_atom": 0.48, "mean_states_per_eV_per_atom_in_ranges_from_the_fermi_level": {"−1.5 to 0 eV": 1.38, "−0.3 to 0 eV": 0.59, "0 to 0.3 eV": 0.41, "0 to 1.5 eV": 0.22}, "shares_at_the_fermi_level_percent": {"Ni 3d": 70, "N 2p": 17, "Cu 3d": 3, "Ag 4d": 1, "the rest": 9}, "states_at_the_fermi_level_per_eV_per_atom_of_its_element": {"Ni 3d": 0.84, "Cu 3d": 0.074, "Ag 4d": 0.024, "N 2p": 0.4}}, "structure": {"cell": {"a": 3.758, "c": 3.947}, "sites": [["Ni", "2e", 0, 0.5, 0.5], ["Cu", "1a", 0, 0, 0], ["Ag", "1c", 0.5, 0.5, 0], ["N", "1b", 0, 0, 0.5]], "relaxed_in": "r²SCAN", "starting_structure": "a calculated one from the Alexandria database"}, "ground_state": {"method": "r²SCAN", "program": "our DFT code", "energy_above_hull_meV_per_atom": 43, "magnetic_order": "ferromagnetic", "kind_of_order_is_decided_in_this_method": false}, "notes_on_the_results": {"notes": ["Within 1.5 eV of the Fermi level the density of states, per eV and atom and averaged over about 0.1 eV, is highest (2.11) at −1.30 eV. It stays above half of that from −2.33 to −0.58 eV, which reaches beyond those 1.5 eV. Within 1.5 eV of the Fermi level it is lowest (0.12) at +0.80 eV.", "The remaining notes are on the crystal's structure and ground state.", "The magnetic order is undecided, since the lowest states are too close to rank with confidence. DFT often gives a metal weak moments that the real one lacks, so this one's may not be real."]}, "run_times": {"this_property": ["Our DFT code, r²SCAN single point with density of states (5 atoms, 900 k-points, 5,508-point k-mesh for the density of states, spin-polarised): 25 s on 16 vCPUs (AMD EPYC)."]}}